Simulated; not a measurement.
{"formula": "HfTiO4", "space_group": "P-1", "property": "point defect", "of": {"defect": "interstitial Ti"}, "method": {"name": "HSE06 supercell at one k-point, with the atoms relaxed from where r²SCAN left them after a search in PBEsol, and corrected for its size, with r²SCAN's changes of energy in a larger supercell of 192 atoms", "program": "VASP 6.6.1, with our DFT code for the band gap and the permittivities, and pydefect 0.10.1 for the correction", "known_error": "This sort of defect wasn't checked systematically, but donors' levels deeper than 0.1 eV were 0.3 eV from measured ones on average, and anion vacancies' 0.5 eV; those tests had no larger supercell and no relaxation in the hybrid."}, "notes": ["Charges from +4 to 0 were calculated, in a supercell of 96 atoms whose images lie 10.7 Å apart. There, at one mean-value k-point, away from Γ, VASP relaxed 39 defect structures with PBEsol, and then, with r²SCAN, the best at each charge that the defect held. A relaxation stops, often at its first step in the second functional, once it is predicted to gain under 4 meV more in the first or 8 meV in the second, and that gain is counted. One that runs out of steps may have up to 50 meV left. The size correction (after Kumagai and Oba) uses a static permittivity of 18 to 30 by axis.", "Each charge's spin was chosen at a k-point that splits degenerate levels, and in PBEsol unless another came close there, so a higher one may be the true one. Only its likeliest places were calculated, so a lower one may have been missed. Only the nearest neighbours are listed, so longer bonds may be left out.", "The remaining notes are on the crystal's structure and ground state.", "In a wide-gap oxide of Ti, V, Nb, Ta, Mo or W, the gap in r²SCAN is typically 0 to 15% below the measured edge of absorption, by our tests."], "caution": "Some of these results are doubtful; see the notes after them.", "values": {"host_band_gap_eV": 4.95, "stable_charges": [4, 3, 2, 1, 0], "further_charges_may_be_stable": true, "transition_levels": [{"charges": "+4/+3", "above_valence_band_eV": 3.0, "below_conduction_band_eV": 1.96}, {"charges": "+3/+2", "above_valence_band_eV": 3.23, "below_conduction_band_eV": 1.72}, {"charges": "+2/+1", "above_valence_band_eV": 3.8, "below_conduction_band_eV": 1.16}, {"charges": "+1/0", "above_valence_band_eV": 4.71, "below_conduction_band_eV": 0.24}], "capture_of_a_carrier": {"charge_before": 3, "captures": "hole", "zero_phonon_line_eV": 3.0, "relaxation_energy_eV": 1.03, "mean_phonon_energy_meV": 71, "huang_rhys_factor": 14.6, "classical_barrier_to_nonradiative_capture_eV": 0.94, "emission_peak_if_radiative_eV": 1.97, "emission_width_at_300_K_eV": 0.68}}, "structure": {"cell": {"a": 4.88, "b": 5.021, "c": 5.354, "alpha": 94.65, "beta": 92.22, "gamma": 94.22}, "sites": [["Hf", "2i", 0.0248, 0.2801, 0.2184], ["Ti", "2i", 0.473, 0.2427, 0.6911], ["O", "2i", 0.218, 0.0831, 0.8826], ["O", "2i", 0.2474, 0.5915, 0.0779], ["O", "2i", 0.2557, 0.524, 0.5628], ["O", "2i", 0.291, 0.0434, 0.3849]], "relaxed_in": "r²SCAN", "starting_structure": "an ordered model of a disordered alloy, made by putting other elements into a structure from the Materials Project or the Crystallography Open Database and relaxing it with the learned potential PET-OMat"}, "ground_state": {"method": "r²SCAN", "program": "our DFT code", "energy_above_hull_meV_per_atom": 16, "magnetic_order": "none"}, "notes_on_the_results": {"notes": ["VASP then relaxed the perfect cell and five of the defect's structures in HSE06, on the same lattice. The perfect cell's atoms moved by up to 0.02 Å, which gained 0.07 eV, and the defect's structures were given the same moves beforehand. The valence-band top is the perfect cell's highest level, moved by r²SCAN's step from its k-point to the true top. The gap of 4.95 eV is HSE06's by our DFT code on r²SCAN's structure, plus the 0.04 eV by which relaxing widened it at the cell's k-point. These values leave out spin–orbit coupling, which hardly changes the ground state's gap.", "With r²SCAN, VASP also relaxed the states that are stable or nearly so in a larger supercell, of 192 atoms whose images lie 13.5 Å apart, and corrected them likewise. That changed their energies by +0.24 eV at +4, +0.15 eV at +3, +0.03 eV at +2, −0.01 eV at +1 and −0.09 eV at 0. HSE06 wasn't run in that cell, and its energies at those charges are given the same changes. A still larger cell might move a level by up to as much again, either way.", "As the Fermi level rises through the gap, the defect's charge goes from +4 to +3, then +2, then +1, then 0. (+4/+3) lies 3.00 eV above the valence-band top and 1.96 eV below the conduction-band bottom. (+3/+2) lies 3.23 eV above the valence-band top and 1.72 eV below the conduction-band bottom. (+2/+1) lies 3.80 eV above the valence-band top and 1.16 eV below the conduction-band bottom. (+1/0) lies 4.71 eV above the valence-band top and 0.24 eV below the conduction-band bottom. No negative state was found to be stable in the gap.", "Counting from the valence-band top, the study from r²SCAN's energies, in HSE06's gap of 4.91 eV on r²SCAN's structure, has (+4/+3) at 3.00 eV; (+3/+2) at 3.25 eV; (+2/+1) at 3.91 eV; (+1/0) at 4.27 eV.", "At a charge of +4, it has 6 O at 1.80 to 2.04 Å. At a charge of +3, with one unpaired electron and 88% of the atoms' spin on two Ti, it has 6 O at 1.84 to 2.15 Å. At a charge of +2, with two unpaired electrons and 91% of the atoms' spin on three Ti, it has 6 O at 1.87 to 2.15 Å. At a charge of +1, with one unpaired electron and 92% of the atoms' spin on three Ti, it has 6 O at 1.91 to 2.21 Å. At a charge of 0, it has 6 O at 1.97 to 2.23 Å.", "The defect's own relaxation in HSE06 gained 0.04 eV at +4, 0.03 eV at +3, 0.06 eV at +2, 0.13 eV at +1 and 0.23 eV at 0.", "At a charge of +3 the defect can capture a hole from the valence-band top, which frees 3.00 eV. The atoms then move, by 2.1 amu^½ Å in mass-weighted distance, and give 1.03 eV to phonons, so the emission peaks at 1.97 eV. Of that relaxation, 0.35 eV is the correction for the cell's size, mostly for the ions' polarisation beyond it. The motion and its forces are only those within the cell. By the forces that set off that motion, the phonons' mean energy is 71 meV, and so the Huang–Rhys factor is 15. That makes the band 0.64 eV wide at half its height in the cold, and 0.68 eV at 300 K. The two states' parabolas cross 0.94 eV up, which is the classical barrier to capture without light. Any error in HSE06's gap passes into these energies. Stiff modes rule the phonons' mean energy, so the Huang–Rhys factor is a lower bound. In our one test, HSE06 put the emission of C in GaN 0.6 eV too low.", "Where Ti has a partly filled d or f shell, its levels are less sure, since its starting structures and spins come from semilocal functionals, and a hybrid too can misplace such a shell. No run was made at a negative charge, since the search stops where PBEsol shows no level of the defect's own for more electrons, so such a state isn't ruled out.", "The charge +3 is stable by only 0.11 eV, which is within this method's error, so it may not be stable at all. In such a compound of Ti, HSE06's gap may be too wide as well as too narrow, and the levels' depths err with it."]}, "run_times": {"this_property": ["Our DFT code, r²SCAN single point (12 atoms, 80 k-points): 9 s on 4 vCPUs (Intel Xeon 6975P-C).", "Our DFT code, HSE06 single point with band energies (12 atoms, 48 k-points, bands at 8 k-points): 93 s on 16 vCPUs (AMD EPYC).", "Our DFT code, r²SCAN single point with band energies (12 atoms, 160 k-points, bands at 4 k-points): 17 s on 4 vCPUs (Intel Xeon 6975P-C).", "Our DFT code, r²SCAN DFPT Γ-point phonons, permittivity and Born charges with their ground state (12 atoms, 80 k-points, further k-points of its own for the field's response): 1.7 min on 4 vCPUs (Intel Xeon Platinum 8488C).", "pydefect, finite-size charge corrections, 43 runs: 2 to 3 s each on 4 vCPUs, summing to 95 s.", "Its runs, timed or not, include those on the perfect crystal, and the semilocal search for the defect's structures."]}}